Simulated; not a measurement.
{"formula": "CrNb4S8", "space_group": "P6_3/mmc", "property": "dilute substitutional solute", "of": {"solute": "Cu"}, "method": {"name": "r²SCAN supercell, relaxed in a fixed cell and corrected for its strain", "program": "dft", "known_error": "In pure non-magnetic metals, plain r²SCAN missed 22 measured heats of solution by 0.13 eV on average and up to 0.5, 32 changes of volume by 0.6 Å³ and up to 3.8, with transition metals' the worst, and 18 bindings with a vacancy by 0.07 eV and up to 0.2, and all three heats at saturation were 0.3 to 0.7 eV too high; no compound was checked; no magnet was checked in this functional."}, "notes": ["One atom of Cu took the place of one of Cr or Nb or S in an antiferromagnetic supercell of 104 atoms that repeats every 13.4 Å, and the atoms were relaxed in the fixed cell. Each of seven unlike sites was calculated.", "An element's sites are numbered in the order in which the structure lists them.", "The remaining notes are on the crystal's structure and ground state.", "Without a U, r²SCAN can turn an insulating sulfide or selenide with moments into a metal, as r²SCAN did GaV₄S₈ in our tests, though most such metals had no gap in HSE06 either.", "r²SCAN can give a metal moments that are too large, or that the real one lacks, and can choose the wrong order."], "values": {"replaces": "Cr", "heat_of_solution_from_its_element_eV": -0.54, "chemical_potential_of_the_replaced_atom_for_that_heat_from_its_element_eV": -2.48, "heat_of_solution_at_saturation_eV": 0.22, "change_of_volume_Å3_per_solute_atom": 2.6}, "structure": {"cell": {"a": 6.682, "c": 12.106}, "sites": [["Cr", "2a", 0, 0, 0], ["Nb", "2b", 0, 0, 0.25], ["Nb", "6h", 0.4937, 0.9874, 0.25], ["S", "4f", "1/3", "2/3", 0.1185], ["S", "12k", 0.1661, 0.3322, 0.6212]], "relaxed_in": "r²SCAN", "starting_structure": "a calculated one from the Materials Project"}, "ground_state": {"method": "r²SCAN", "program": "dft", "energy_above_hull_meV_per_atom": 0, "magnetic_order": "antiferromagnetic"}, "notes_on_the_results": {"notes": ["Its heat of solution on Cr is −0.54 eV, counted from fcc Cu (space group Fm-3m), so dissolving it gives off heat. That is for the growth of the host that favours the solute most, with a chemical potential, counted from the element at 0 K, of −2.48 eV for Cr, in equilibrium with solid NbS₂ from the Materials Project. The heat would be 0.86 eV on Nb2, 0.87 eV on Nb2, 1.23 eV on Nb1, 2.18 eV on S1, 2.40 eV on S2 and 2.40 eV on S2, in the growth that favours each. So those differences needn't be site preferences. The Cu prefers the site of Cr to that of Nb2 by 1.34 eV where the host is grown poorest in Cr, the site of Cr to that of Nb2 by 1.32 eV where it is poorest in Nb, and the site of Cr to that of S1 by 1.78 eV where it is poorest in S. At saturation the heat on Cr is 0.22 eV, with chemical potentials, counted from the elements at 0 K, of −0.75 eV for Cu and −2.48 eV for Cr, in equilibrium with solid CuNb₄S₈ from our own calculations. That heat depends on how stable solid CuNb₄S₈ really is, for which only a predicted structure was used. The higher the heat at saturation, the less dissolves.", "With the Cu on Cr, relaxing moves the nearest atoms: 6 S by 0.04 Å outwards. The Cu stays on the site, and as nearest neighbours has 6 S at 2.46 Å. By the cell's stress and the host's bulk modulus, each atom of Cu would swell the crystal by 2.6 Å³, or 15% of a mean atom's volume. The Cu itself has next to no moment. The cell has a net moment of 3.06 μB.", "On Nb2 the Cu would change the volume by +4.1 Å³, ends 0.70 Å off the site, and has 4 S at 2.23 to 2.51 Å. On Nb2 it would change the volume by +4.1 Å³, ends 0.70 Å off the site, and has 4 S at 2.23 to 2.52 Å. On Nb1 it would change the volume by −1.2 Å³, and has 6 S at 2.39 to 3.01 Å and 1 Cr at 2.85 Å. On S1 it would change the volume by −4.8 Å³, and has 3 Nb at 2.77 Å and 3 S at 3.05 Å.", "No site between the atoms was calculated. Each cell was relaxed again after the Cu had been pushed 0.3 Å off its place, so that no symmetry could hold it. That lowered the cell's energy by 0.16 eV for the lone Cu on Nb2, 0.16 eV for the lone Cu on Nb2 and 0.02 eV for the lone Cu on Nb1, and the results above are for those forms. A lower form may still have been missed. Zero-point motion and the entropy of vibrations are left out."]}, "run_times": {"this_property": ["Choice of a supercell: 2 s on 16 vCPUs (AMD EPYC).", "r²SCAN single point, 29 runs (spin-polarised): from 39 s (104 atoms, 2×2×2 k-mesh) to 13 min (104 atoms, 96 k-points) on 16 vCPUs (AMD EPYC), summing to 90 min.", "r²SCAN single point, 4 runs (104 atoms, 96 k-points, spin-polarised): 14 to 22 min each on 32 vCPUs (Intel Xeon), summing to 66 min.", "r²SCAN relaxation in a fixed cell, 24 runs (104 atoms, 2×2×2 k-mesh, spin-polarised): from 68 s (4 steps) to 5.5 min (11 steps) on 16 vCPUs (AMD EPYC), summing to 57 min.", "Together these used 74 vCPU-hours.", "Its runs, timed or not, include those on the perfect crystal, but not any shared ones behind its elements' energies and its competing phases."]}}